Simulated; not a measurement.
{"material": "amorphous SiO₂/largely crystalline HfO₂ with an oxide layer of Al, at 10.9×10¹⁴ cations/cm²", "family": "thinner and thicker dipole layers between amorphous silica and largely crystalline hafnia", "design": {"dopant": "Al", "codopant": null, "share": 50, "cations": 12}, "added_cations_1e14_per_cm2": {"Al": 10.88}, "method": "Learned potentials made this structure. NEP89 quenched the two films, and PET-MAD relaxed them, and then, with every mass set to 25 u, melted the middle of the stack at 5000 K, held it at 3200 K for 4.5 ps, cooled it to 1400 K in 9 ps and then to 100 K, and relaxed it. r²SCAN at 500 eV (PAW, Γ point, dipole correction) then relaxed it for up to 12 steps, towards 0.12 eV/Å. Atoms tagged 0 stayed where the potentials put them, and those tagged 2 moved as one body. The undoped stacks' and crystalline oxides' values were calculated beforehand in the DFT code, with the same PAW files. A threshold shift is the vacuum step of a blank, which is the same stack with a layer of HfO₂, less this stack's. The blank's layer has as many cations as this one. What HSE06 adds to the blank is taken from a blank with eight. No cell was tested for whether bonds still join the silica to the hafnia.", "check_against_measurements": "At this dose the method failed its check. With La, Al and Y, mean shifts from the blank were 0.37 V off, where predicting no shift gives 0.29, though the three came out in the measured order. From the stack with no layer, which wasn't the check's zero, they were 0.20 V off. The measured values were interpolated or scaled from other doses, and the other elements and quantities are unchecked at this one. Measured with Al alone, in other stacks: +40 mV for each 10¹⁴/cm² (Suarez-Segovia et al., IEEE Electron Device Letters), and +0.12 V for 0.56 nm of its oxide (Zheng et al., IEEE Transactions on Electron Devices, 2022).", "limits": "There is no silicon channel, gate metal or fixed charge, and the layer was put at the interface by hand. The potentials have no explicit long-range electrostatics. PET-MAD's energies favour large dipoles more than r²SCAN's do, so it probably exaggerates differences between layers. The slab's free faces can set its gap. The melt's height is fixed by an assumed volume for each oxide, which the added thickness mostly repeats.", "note": "This is one small glass. Its step scatters from glass to glass by 0.6 to 1.2 V, depending on the layer, so only the mean of many is a prediction. A state's shares are as the DFT code divides it among the atoms, and another division would give other shares.", "zero_of_the_shifts": "The blank only adds HfO₂ to HfO₂, which should shift nothing, yet its vacuum step lies 0.41 ± 0.05 V from that of the stack with no layer, for an unknown cause. So the zero of these shifts is unsure by about that much, and those from the blank were mostly more negative than the measured ones.", "threshold_shift_of_all_cells_V": {"mean": 0.295, "standard_error": 0.088, "cells": 125, "mean_from_the_stack_with_no_layer": 0.718}, "r2SCAN": {"vacuum_step_hafnia_less_silica_eV": -2.303, "slab_gap_eV": 4.175, "highest_filled_state_shares": {"O": 0.95, "Si": 0.0, "Hf": 0.0, "Al": 0.04}, "lowest_empty_state_shares": {"O": 0.41, "Si": 0.0, "Hf": 0.58, "Al": 0.01}, "threshold_shift_V": 0.327, "largest_force_left_eV_per_angstrom": 0.407, "dopants": {"Al": {"effective_coordination_number": 4.17, "oxygen_bond_angstrom": 1.797, "share_of_its_oxygens_on_Si": 0.44, "share_of_its_oxygens_on_Hf": 0.41}}, "Si_O_Si_bridges": 41, "oxygens_on_one_Si": 14, "O_O_bonds": 0}, "structure_from_the_learned_potentials": {"cell_angstrom": [10.5, 10.5, 30.0], "elements": "O O Si O Si O O O O O Si Si O O O O O O O Si O O Si O O O O O Si O O O O Si O Si O Si O O Si O O O Si O O O Si O Si Si Si Si Si O O O O O O O O O Si Si Si Si O Si O Si Hf O O O Hf Hf O O O O O O Hf Hf O O O O O O O O O O O O O O O Hf Hf O O Hf Hf O O Hf Hf O O O Hf O O Hf Hf Hf O Hf O O O O O Hf O O Hf Hf O Hf O O O O Hf Hf O O Hf Hf O O O Al O O Al Al Al O Al O Al Al O Al O O O Al O O Al O Al Al O O O O", "tags": "000100110111100000111011001101010000010101100100101111111100111110000000112212212121222121111221222222112111122221221122112121122211211112121112111111111111111111111111111111", "positions_angstrom": [[3.497, 2.172, 6.578], [4.709, 10.22, 8.905], [0.591, 2.062, 8.94], [7.516, 2.595, 9.662], [2.102, 1.363, 6.588], [1.678, 7.81, 5.48], [0.947, 2.007, 10.505], [2.862, 3.553, 11.434], [9.574, 1.588, 8.596], [8.508, 0.305, 10.786], [6.832, 3.988, 10.063], [8.638, 5.759, 12.043], [5.465, 3.647, 10.868], [1.025, 2.388, 5.923], [9.637, 4.157, 6.671], [4.038, 8.484, 6.132], [7.383, 0.137, 8.547], [5.687, 0.768, 6.738], [4.608, 8.178, 11.232], [4.184, 4.448, 11.422], [9.332, 6.719, 10.94], [10.448, 8.305, 9.213], [4.775, 0.964, 9.935], [7.766, 4.726, 11.144], [1.365, 6.654, 7.861], [8.922, 6.267, 8.292], [7.78, 8.445, 9.941], [2.311, 7.815, 10.136], [2.509, 8.99, 6.238], [9.043, 10.145, 16.327], [2.26, 10.498, 5.713], [3.464, 1.114, 10.827], [4.19, 7.248, 8.509], [8.236, 1.189, 9.415], [9.948, 6.637, 5.946], [6.011, 10.142, 7.88], [7.526, 5.428, 6.251], [3.837, 7.288, 10.108], [5.747, 3.474, 6.653], [4.39, 9.659, 13.579], [4.978, 2.168, 7.193], [7.772, 6.422, 13.213], [9.915, 5.017, 12.754], [4.911, 2.234, 8.836], [9.001, 5.64, 6.8], [6.76, 9.021, 12.345], [5.216, 6.1, 6.613], [1.629, 1.094, 8.137], [0.599, 5.49, 13.73], [0.963, 3.523, 8.3], [5.211, 8.58, 12.708], [9.074, 7.446, 9.522], [6.153, 1.646, 15.298], [2.278, 2.044, 11.452], [7.273, 9.719, 10.944], [3.943, 5.752, 10.534], [4.576, 4.938, 12.921], [1.893, 1.601, 12.919], [6.573, 4.87, 8.706], [2.074, 9.091, 7.791], [7.583, 1.111, 14.765], [6.03, 0.376, 10.819], [6.542, 4.934, 15.289], [5.395, 2.49, 14.192], [8.94, 1.078, 15.671], [6.244, 4.941, 7.099], [4.938, 7.596, 7.141], [1.471, 7.997, 8.786], [6.199, 8.6, 7.413], [1.042, 6.544, 6.262], [1.518, 5.007, 5.978], [0.704, 3.779, 6.698], [9.726, 8.465, 20.637], [3.275, 0.289, 18.619], [6.471, 6.472, 22.704], [9.971, 3.949, 22.515], [7.114, 3.478, 20.309], [8.221, 5.356, 22.997], [8.217, 9.235, 24.45], [8.258, 10.266, 20.883], [6.471, 3.947, 22.513], [1.288, 7.926, 20.699], [2.971, 6.471, 22.706], [8.682, 2.376, 20.051], [4.72, 5.357, 22.996], [1.219, 0.109, 22.982], [8.224, 6.796, 24.517], [7.78, 7.826, 20.307], [9.97, 1.228, 22.696], [0.228, 0.96, 17.963], [4.689, 10.451, 20.875], [1.162, 5.986, 17.291], [9.114, 7.423, 17.343], [4.718, 9.236, 24.454], [4.721, 6.796, 24.52], [4.659, 5.065, 20.708], [6.468, 9.2, 22.501], [4.719, 3.982, 24.466], [9.971, 6.474, 22.695], [4.718, 1.541, 24.511], [9.971, 9.202, 22.499], [6.471, 7.946, 24.087], [4.506, 6.426, 19.185], [9.162, 4.824, 16.397], [2.971, 9.197, 22.5], [8.001, 6.322, 18.961], [10.308, 1.172, 19.854], [1.17, 3.174, 16.999], [3.627, 2.692, 17.432], [1.219, 5.357, 22.995], [9.971, 7.944, 24.082], [1.221, 3.983, 24.467], [1.22, 1.54, 24.513], [9.894, 6.603, 19.619], [2.971, 7.946, 24.087], [2.97, 1.223, 22.695], [1.494, 2.396, 19.85], [2.714, 4.539, 16.838], [9.97, 2.69, 24.094], [6.47, 2.689, 24.093], [2.871, 4.93, 18.914], [2.023, 1.352, 17.37], [8.219, 3.982, 24.469], [4.69, 8.024, 20.386], [2.969, 3.947, 22.511], [2.79, 7.776, 18.765], [9.934, 9.507, 19.035], [4.719, 0.107, 22.981], [1.216, 6.795, 24.517], [6.47, 1.224, 22.698], [5.073, 1.289, 18.126], [2.844, 3.672, 20.479], [8.22, 1.54, 24.515], [2.95, 9.33, 20.321], [1.205, 10.48, 20.868], [5.472, 2.435, 19.644], [1.434, 5.042, 20.901], [1.219, 9.235, 24.453], [1.312, 6.37, 19.423], [8.22, 0.11, 22.981], [6.136, 9.94, 18.367], [6.198, 7.168, 18.324], [6.402, 9.346, 20.377], [2.97, 2.689, 24.091], [0.018, 6.777, 14.73], [7.911, 5.249, 20.741], [3.675, 4.805, 15.115], [1.21, 0.672, 14.165], [3.91, 6.242, 17.185], [4.183, 8.86, 16.626], [2.829, 7.696, 16.878], [5.91, 8.533, 17.1], [3.483, 6.237, 13.949], [8.799, 2.5, 16.523], [5.168, 4.165, 14.407], [6.751, 7.934, 15.737], [10.293, 3.378, 15.913], [9.925, 9.061, 17.339], [10.359, 1.61, 14.964], [1.078, 8.235, 14.834], [0.839, 4.352, 14.853], [5.216, 0.505, 15.965], [1.961, 6.001, 13.07], [7.534, 3.936, 16.669], [5.118, 7.207, 13.676], [2.682, 7.494, 15.046], [6.707, 6.682, 14.563], [0.746, 9.562, 13.867], [3.964, 9.976, 15.234], [10.106, 6.294, 16.425], [6.308, 2.526, 16.708], [1.032, 8.59, 16.633], [7.236, 4.473, 18.384], [2.46, 0.488, 15.537]]}, "structure_after_r2SCAN": {"cell_angstrom": [10.5, 10.5, 30.0], "elements": "O O Si O Si O O O O O Si Si O O O O O O O Si O O Si O O O O O Si O O O O Si O Si O Si O O Si O O O Si O O O Si O Si Si Si Si Si O O O O O O O O O Si Si Si Si O Si O Si Hf O O O Hf Hf O O O O O O Hf Hf O O O O O O O O O O O O O O O Hf Hf O O Hf Hf O O Hf Hf O O O Hf O O Hf Hf Hf O Hf O O O O O Hf O O Hf Hf O Hf O O O O Hf Hf O O Hf Hf O O O Al O O Al Al Al O Al O Al Al O Al O O O Al O O Al O Al Al O O O O", "tags": "000100110111100000111011001101010000010101100100101111111100111110000000112212212121222121111221222222112111122221221122112121122211211112121112111111111111111111111111111111", "positions_angstrom": [[3.497, 2.172, 6.578], [4.709, 10.22, 8.905], [0.591, 2.062, 8.94], [7.529, 2.589, 9.626], [2.102, 1.363, 6.588], [1.678, 7.81, 5.48], [0.961, 1.996, 10.508], [2.907, 3.531, 11.373], [9.574, 1.588, 8.596], [8.523, 0.31, 10.781], [6.869, 3.977, 10.031], [8.775, 5.696, 11.943], [5.508, 3.595, 10.811], [1.025, 2.388, 5.923], [9.637, 4.157, 6.671], [4.038, 8.484, 6.132], [7.383, 0.137, 8.547], [5.687, 0.768, 6.738], [4.638, 8.12, 11.23], [4.23, 4.412, 11.325], [9.398, 6.71, 10.874], [10.448, 8.305, 9.213], [4.792, 0.96, 9.928], [7.826, 4.689, 11.105], [1.365, 6.654, 7.861], [8.922, 6.267, 8.292], [7.792, 8.442, 9.913], [2.315, 7.801, 10.137], [2.509, 8.99, 6.238], [9.304, 10.062, 16.235], [2.26, 10.498, 5.713], [3.479, 1.083, 10.814], [4.19, 7.248, 8.509], [8.236, 1.189, 9.415], [9.948, 6.637, 5.946], [6.011, 10.142, 7.88], [7.526, 5.428, 6.251], [3.838, 7.27, 10.096], [5.747, 3.474, 6.653], [4.472, 9.588, 13.558], [4.978, 2.168, 7.193], [7.985, 6.36, 13.15], [10.09, 4.939, 12.552], [4.911, 2.234, 8.836], [9.001, 5.64, 6.8], [6.823, 8.993, 12.308], [5.216, 6.1, 6.613], [1.629, 1.094, 8.137], [0.764, 5.385, 13.551], [0.963, 3.523, 8.3], [5.295, 8.523, 12.679], [9.082, 7.454, 9.485], [6.36, 1.56, 15.208], [2.308, 2.027, 11.43], [7.299, 9.715, 10.914], [3.959, 5.722, 10.473], [4.756, 4.887, 12.79], [2.006, 1.627, 12.927], [6.573, 4.87, 8.706], [2.074, 9.091, 7.791], [7.764, 0.95, 14.688], [6.045, 0.362, 10.814], [6.762, 4.853, 15.142], [5.656, 2.397, 14.061], [9.136, 0.983, 15.564], [6.244, 4.941, 7.099], [4.938, 7.596, 7.141], [1.471, 7.997, 8.786], [6.199, 8.6, 7.413], [1.042, 6.544, 6.262], [1.518, 5.007, 5.978], [0.704, 3.779, 6.698], [10.234, 8.265, 20.359], [3.566, 0.065, 18.435], [6.914, 6.284, 22.418], [10.414, 3.761, 22.228], [7.222, 3.483, 20.099], [8.663, 5.168, 22.71], [8.659, 9.048, 24.164], [8.789, 10.138, 20.579], [6.913, 3.759, 22.226], [1.729, 7.7, 20.501], [3.413, 6.283, 22.42], [8.712, 2.244, 19.872], [5.163, 5.169, 22.71], [1.662, -0.079, 22.696], [8.666, 6.609, 24.23], [8.283, 7.658, 20.109], [10.412, 1.04, 22.41], [0.241, 1.085, 17.946], [5.136, 10.262, 20.579], [1.571, 5.861, 17.086], [9.439, 7.302, 17.137], [5.16, 9.048, 24.168], [5.163, 6.608, 24.233], [5.231, 4.932, 20.476], [6.91, 9.012, 22.214], [5.161, 3.795, 24.179], [10.413, 6.286, 22.408], [5.161, 1.353, 24.225], [10.413, 9.015, 22.212], [6.914, 7.758, 23.8], [4.958, 6.254, 18.9], [9.405, 4.756, 16.465], [3.413, 9.009, 22.214], [8.418, 6.196, 18.705], [10.306, 0.936, 19.797], [1.424, 3.117, 16.833], [3.867, 2.52, 17.298], [1.662, 5.169, 22.709], [10.413, 7.756, 23.795], [1.664, 3.795, 24.181], [1.662, 1.352, 24.227], [10.331, 6.397, 19.34], [3.413, 7.758, 23.801], [3.412, 1.036, 22.408], [2.09, 2.171, 19.497], [3.059, 4.35, 16.693], [10.413, 2.502, 23.808], [6.912, 2.501, 23.806], [3.375, 4.763, 18.711], [2.134, 1.345, 17.536], [8.661, 3.794, 24.182], [5.043, 7.814, 20.2], [3.411, 3.759, 22.225], [3.203, 7.576, 18.56], [10.402, 9.341, 18.773], [5.161, -0.08, 22.694], [1.658, 6.608, 24.23], [6.912, 1.036, 22.412], [5.264, 1.147, 18.032], [3.45, 3.394, 20.188], [8.662, 1.353, 24.228], [3.305, 9.158, 20.057], [1.543, 10.3, 20.594], [5.392, 2.437, 19.579], [1.904, 4.801, 20.649], [1.661, 9.047, 24.167], [1.75, 6.136, 19.238], [8.662, -0.078, 22.695], [6.47, 9.887, 18.155], [6.614, 7.291, 18.23], [6.714, 8.989, 20.041], [3.412, 2.502, 23.804], [0.246, 6.686, 14.555], [8.342, 5.079, 20.472], [3.896, 4.628, 14.943], [1.439, 0.598, 14.158], [4.328, 6.095, 16.951], [4.447, 8.735, 16.466], [3.143, 7.503, 16.683], [6.199, 8.537, 16.89], [3.682, 6.094, 13.804], [8.951, 2.454, 16.34], [5.414, 4.07, 14.225], [7.05, 7.881, 15.582], [10.492, 3.26, 15.812], [10.234, 8.905, 17.1], [10.547, 1.513, 14.883], [1.357, 8.109, 14.643], [0.899, 4.262, 14.694], [5.404, 0.441, 15.885], [2.156, 5.858, 12.925], [7.71, 3.884, 16.525], [5.302, 7.126, 13.61], [2.923, 7.312, 14.89], [6.904, 6.625, 14.446], [1.057, 9.488, 13.749], [4.09, 9.964, 15.208], [10.465, 6.15, 16.261], [6.509, 2.456, 16.607], [1.324, 8.426, 16.438], [7.256, 4.516, 18.19], [2.614, 0.437, 15.567]]}, "run_times": ["melt and quench of 2 cells with the learned potential PET-MAD, 64 runs (174 atoms): 3,056 to 6,190 s each on 4 vCPUs (AMD EPYC).", "r²SCAN relaxation, 128 runs (174 atoms): 103 to 1,002 s each on 16 vCPUs (AMD EPYC, Intel Xeon).", "HSE06 single point, 4 runs (174 atoms): 357 to 930 s each on 16 vCPUs (AMD EPYC, Intel Xeon)."]}